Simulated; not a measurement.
{"formula": "Ti2Mn3Ge", "space_group": "R-3m", "property": "magnetic ordering temperature, exchange couplings and magnons", "method": {"name": "r²SCAN linear response, with a classical Monte Carlo", "program": "The DFT code and UppASD 6.0.2"}, "notes": ["The spins are turned slightly, with all the electrons free to relax, and the energy is mapped on E = −Σ J e·e over pairs of unit vectors, so a positive J favours parallel spins.", "The model leaves out anisotropy, which can hold a collinear order against a small gain.", "The Curie–Weiss temperature is much rougher than an ordering temperature, and can have the wrong sign where couplings compete.", "A coupling's neighbours are the number of such pairs that an atom of its first site has, on average.", "The remaining notes are on the crystal's structure and ground state.", "r²SCAN can give a metal moments that are too large, or that the real one lacks, and can choose the wrong order."], "caution": "Some of these results are doubtful; see the notes after them.", "values": {"curie_temperature_K": null, "mean_field_temperature_K": null, "curie_weiss_temperature_K": -706, "model_keeps_the_order": false, "magnon_bandwidth_meV": null, "mean_spins_with_what_they_induce_μB": {"Mn": 2.34}, "chief_couplings": [{"pair": "Mn–Mn", "distance_Å": 2.45, "neighbours": 2.67, "spins": "opposed", "J_meV": -89.8}, {"pair": "Mn–Mn", "distance_Å": 2.45, "neighbours": 1.33, "spins": "parallel", "J_meV": -15.9}, {"pair": "Mn–Mn", "distance_Å": 4.24, "neighbours": 1.33, "spins": "parallel", "J_meV": 8.9}, {"pair": "Mn–Mn", "distance_Å": 4.24, "neighbours": 2.67, "spins": "opposed", "J_meV": 0.8}, {"pair": "Mn–Mn", "distance_Å": 4.35, "neighbours": 1.33, "spins": "parallel", "J_meV": -16.3}, {"pair": "Mn–Mn", "distance_Å": 4.35, "neighbours": 2.67, "spins": "opposed", "J_meV": -7.5}, {"pair": "Mn–Mn", "distance_Å": 4.9, "neighbours": 6, "spins": "parallel", "J_meV": {"from": -25.6, "to": 22.4}}, {"pair": "Mn–Mn", "distance_Å": 4.99, "neighbours": 6, "spins": "parallel", "J_meV": {"from": -8.1, "to": 21.0}}, {"pair": "Mn–Mn", "distance_Å": 5.56, "neighbours": 5.33, "spins": "half opposed", "J_meV": 10.5}, {"pair": "Mn–Mn", "distance_Å": 5.56, "neighbours": 2.67, "spins": "opposed", "J_meV": 6.2}]}, "structure": {"cell": {"a": 4.898, "c": 12.347}, "sites": [["Ti", "6c", 0, 0, 0.3759], ["Mn", "9d", 0.5, 0, 0.5], ["Ge", "3a", 0, 0, 0]], "relaxed_in": "r²SCAN", "starting_structure": "a calculated one from the Alexandria database"}, "ground_state": {"method": "r²SCAN", "program": "dft", "energy_above_hull_meV_per_atom": 79, "magnetic_order": "ferrimagnetic"}, "notes_on_the_results": {"notes": ["In this calculation it is a metal. The moment on Ti (0.76 μB) counts as induced, and not as a spin. Induced moments are by Hirshfeld's partitioning. The spins of some of Mn are given the atoms' own moments, by Hirshfeld's partitioning, since the DFT code's figure for the moment that turns with each is much smaller, or of the other sign. The magnons depend on that choice, and are rough.", "All of one atom's couplings add up to: Mn +245 meV. In such a sum each counts as positive where it favours this order. The model fades them out between 12 and 24 Å, and each sum is of the faded ones, though the chief couplings are given whole. Pairs that the crystal's symmetry relates have different couplings in this order, which no Heisenberg model on a rigid lattice would give. One cause may be that the order strains the cell, so that the pairs' lengths differ from those listed by up to 0.13 Å. The couplings are therefore averaged, and then add up to: Mn +85.4 meV. In the model, parallel spins lie 138 meV per spin above this order, with the structure held.", "Cooled in UppASD, the model ends in a spiral or canted state, 70 meV per spin below this order. That gain is 62.1% of the cooled state's energy. In that state the Mn–Mn pairs at 2.45 Å that are parallel in this order have a mean cosine of −0.50, and the Mn–Mn pairs at 2.45 Å that are opposed in this order have a mean cosine of −0.50. That is for the averaged couplings. With those that were calculated, a small turn lowers this order's energy markedly, so a canted state or another order may lie lower.", "In a classical Monte Carlo (UppASD) the cooled state orders at 457 K, against 870 K in mean field. Since that state isn't the collinear order that was calculated, neither of its temperatures is given as a value. Couplings from small turns may not hold so far from the calculated order, so they suggest only that turning some spins would lower it. In a ferrimagnet the Curie–Weiss temperature describes only the susceptibility far above the transition, and says little about the transition itself.", "The response is on a k-mesh of 1,000 points, with a smearing of 0.1 eV.", "A metal's distant couplings converge slowly. In our test on 142 metals of up to 16 atoms, by the force theorem, a k-mesh 1.5 times as fine, with the couplings faded out by 36 Å, changed the mean-field temperature by a median 1%. It changed those stiffnesses and magnon speeds that we would give as values by a median 3%, and one in ten by over 14%, and it reversed the order's stability against small turns in 9 of the metals.", "The remaining notes are on the crystal's structure and ground state.", "Another structure of this formula, one from Alexandria in space group P6_3/mmc, lies 20 meV per atom below the crystal.", "A non-collinear magnetic order, of which none was calculated, is likely to be lower.", "In its magnetic order, a distortion strains the crystal by up to 2.7% and shifts atoms by up to 0.01 Å, which is averaged out in the structure that is given."]}, "run_times": {"this_property": ["r²SCAN single point (6 atoms, 189 k-points, spin-polarised, light settings): 10 s on 4 vCPUs (Intel Xeon).", "r²SCAN single point with exchange couplings (6 atoms, 10×10×10 k-mesh, spin-polarised): 19 min on 8 vCPUs (Intel Xeon).", "UppASD, classical Heisenberg Monte Carlo temperature scan with the model's ground state (3 spins and 3,042 couplings per cell, supercells of some thousands of spins): 10 min on 4 vCPUs (AMD EPYC).", "Together these used 3.3 vCPU-hours."]}}